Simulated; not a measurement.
{"material": "Sb(0001) on TeO₂(101) (paratellurite structure)", "family": "metal films on ceramics with which they would react", "design": {"metal": "Sb(0001)", "substrate": "TeO2(101)"}, "interface": "Sb(0001) on TeO₂(101) (paratellurite structure)", "metal_structure": "α-arsenic", "model": "A clean film on a clean face, at 0 K. It is strained to a common cell with at least six of its atoms to a layer, and never to a smaller one or a multiple of that, even where the two lattices match, so it usually meets the face at many different sites. The work of adhesion is the work to part them, or twice the metal's surface energy if that is less. The contact angle follows from it by the Young–Dupré equation.", "method": "r²SCAN+rVV10 with PAW, in the DFT code. The learned potential PET-MAD searched for the face's reconstruction and the film's placing, and DFT relaxed the lowest that it found, with the ceramic's lower half held and the film's outer layers rigid. There is no dipole correction. Each material's crystal, the ceramic's surface energy and the metal's were calculated once beforehand, and aren't among this design's timed runs. The crystals are from the DFT code, and a surface energy whose method isn't given above is from the DFT code.", "check_against_measurements": {"summary": "This method failed its check. On 45 pairs that would react, changes in the work of adhesion were 1.3 J/m² from those of liquid drops, mostly read at second hand, where 0.45 was allowed and predicting none gives 0.94. Under half of the large changes had the right sign. The drops' works were divided by 0.78, for temperature. A real drop lies on the products of its reaction, while this film lies on the unreacted crystal. The angle was not scored, and the height and any barrier are unchecked.", "properties": {}}, "work_of_adhesion_J_per_m2": 0.24, "work_to_part_J_per_m2": 0.24, "work_to_part_before_sides_relax_J_per_m2": 0.27, "work_to_part_by_PET_MAD_J_per_m2": 0.11, "given_back_as_sides_relax_J_per_m2": {"film": 0.01, "ceramic": 0.01}, "contact_angle_degrees": 101, "metal_surface_energy_J_per_m2": 0.3, "ceramic_surface_energy_mean_of_both_faces_J_per_m2": 0.53, "first_layer_above_highest_ceramic_atom_angstrom": 2.91, "first_layer_to_nearest_ceramic_atom": {"Sb–Te": {"least_angstrom": 3.45, "mean_angstrom": 3.91, "film_atoms": 8, "film_atoms_near_the_least": 4, "near_means_within_angstrom": 0.35}, "Sb–O": {"least_angstrom": 3.33, "mean_angstrom": 3.56, "film_atoms": 8, "film_atoms_near_the_least": 6, "near_means_within_angstrom": 0.35}}, "in_the_top_angstrom_of_a_cell_of_the_bare_face": "3 O and 2 Te", "area_angstrom2": 129.4, "film_principal_strains": [0.0407, -0.042], "angle_as_laid_between_film_shortest_in_plane_bond_and_face_shortest_repeat_degrees": 32.1, "k_mesh": [3, 2, 1], "electron_barrier_with_HSE06_edges_eV": 1.61, "ceramic_HSE06_gap_on_its_mesh_eV": 4.26, "barrier_range_over_the_middle_atoms_eV": 0.22, "barrier_definition": "The bulk's HSE06 conduction edge, lined up on the electrostatic potential at the slab's middle atoms, less the slab's r²SCAN+rVV10 Fermi level. The range is the span of those atoms' line-ups. That span is between single sites of a thin, relaxed slab, and isn't the mean's error. In 173 test designs the innermost atoms alone moved the mean by at most about 0.25 eV.", "crystals": ["TeO₂ is indexed in P41212, with a = 4.788 Å, c = 7.630 Å, as DFT relaxed it. It started from the Crystallography Open Database's entry 1530871, which PET-MAD relaxed first.", "Sb is indexed in R-3m, with a = 4.328 Å, c = 11.344 Å, as DFT relaxed it. It started from the Crystallography Open Database's entry 9009655, which PET-MAD relaxed first."], "structure_relaxed_by_PET_MAD": {"cell_angstrom": [[-9.008, 0.0, 0.0], [0.0, -14.363, 0.0], [0.0, 0.0, 34.254]], "elements": ["Te", "Te", "Te", "O", "O", "O", "O", "O", "O", "O", "O", "O", "Te", "Te", "Te", "O", "O", "O", "O", "O", "O", "Te", "Te", "Te", "O", "O", "O", "O", "O", "O", "O", "O", "O", "Te", "Te", "Te", "Te", "Te", "Te", "O", "O", "O", "O", "O", "O", "O", "O", "O", "Te", "Te", "Te", "O", "O", "O", "O", "O", "O", "Te", "Te", "Te", "O", "O", "O", "O", "O", "O", "O", "O", "O", "Te", "Te", "Te", "Te", "Te", "Te", "O", "O", "O", "O", "O", "O", "O", "O", "O", "Te", "Te", "Te", "O", "O", "O", "O", "O", "O", "Te", "Te", "Te", "O", "O", "O", "O", "O", "O", "O", "O", "O", "Te", "Te", "Te", "Sb", "Sb", "Sb", "Sb", "Sb", "Sb", "Sb", "Sb", "Sb", "Sb", "Sb", "Sb", "Sb", "Sb", "Sb", "Sb", "Sb", "Sb", "Sb", "Sb", "Sb", "Sb", "Sb", "Sb", "Sb", "Sb", "Sb", "Sb", "Sb", "Sb", "Sb", "Sb", "Sb", "Sb", "Sb", "Sb", "Sb", "Sb", "Sb", "Sb", "Sb", "Sb", "Sb", "Sb", "Sb", "Sb", "Sb", "Sb"], "positions_angstrom": [[-6.805, -9.536, 5.586], [-6.805, -4.748, 5.586], [-6.805, -14.324, 5.586], [-8.862, -5.512, 5.708], [-8.862, -0.725, 5.708], [-8.862, -10.3, 5.708], [-5.053, -8.702, 5.5], [-5.053, -3.915, 5.5], [-5.053, -13.49, 5.5], [-2.329, -8.874, 5.995], [-2.329, -4.086, 5.995], [-2.329, -13.661, 5.995], [-3.59, -7.512, 6.303], [-3.59, -2.725, 6.303], [-3.59, -12.3, 6.303], [-7.541, -8.177, 6.652], [-7.541, -3.389, 6.652], [-7.541, -12.964, 6.652], [-6.134, -5.863, 7.036], [-6.134, -1.076, 7.036], [-6.134, -10.651, 7.036], [-0.887, -4.992, 7.188], [-0.887, -0.204, 7.188], [-0.887, -9.779, 7.188], [-2.133, -6.391, 7.422], [-2.133, -1.604, 7.422], [-2.133, -11.179, 7.422], [-8.699, -6.436, 8.345], [-8.699, -1.649, 8.345], [-8.699, -11.224, 8.345], [-4.24, -7.904, 8.042], [-4.24, -3.116, 8.042], [-4.24, -12.692, 8.042], [-6.954, -7.071, 8.329], [-6.954, -2.284, 8.329], [-6.954, -11.859, 8.329], [-3.885, -9.474, 9.475], [-3.885, -4.686, 9.475], [-3.885, -14.261, 9.475], [-6.538, -5.468, 9.624], [-6.538, -0.68, 9.624], [-6.538, -10.256, 9.624], [-2.103, -8.919, 9.65], [-2.103, -4.131, 9.65], [-2.103, -13.707, 9.65], [-8.51, -8.469, 10.205], [-8.51, -3.682, 10.205], [-8.51, -13.257, 10.205], [-0.969, -7.296, 10.493], [-0.969, -2.509, 10.493], [-0.969, -12.084, 10.493], [-4.771, -8.334, 10.691], [-4.771, -3.546, 10.691], [-4.771, -13.122, 10.691], [-3.407, -5.913, 11.18], [-3.423, -1.12, 11.19], [-3.418, -10.688, 11.201], [-7.191, -4.914, 11.342], [-7.197, -0.133, 11.343], [-7.198, -9.707, 11.343], [-8.678, -6.073, 11.625], [-8.686, -1.285, 11.625], [-8.687, -10.86, 11.632], [-6.086, -6.534, 12.162], [-6.104, -1.753, 12.161], [-6.092, -11.312, 12.179], [-1.622, -7.885, 12.198], [-1.652, -3.088, 12.182], [-1.639, -12.672, 12.184], [-4.293, -7.088, 12.363], [-4.307, -2.301, 12.366], [-4.301, -11.877, 12.371], [-1.212, -9.448, 13.564], [-1.219, -4.682, 13.483], [-1.242, -14.246, 13.512], [-3.97, -5.554, 13.832], [-4.01, -0.774, 13.839], [-3.955, -10.38, 13.893], [-8.461, -8.844, 13.577], [-8.48, -4.029, 13.483], [-8.489, -13.634, 13.557], [-5.979, -8.742, 14.469], [-6.045, -3.941, 14.451], [-6.009, -13.507, 14.469], [-7.254, -7.36, 14.71], [-7.342, -2.578, 14.678], [-7.315, -12.159, 14.73], [-2.043, -8.204, 14.831], [-2.062, -3.461, 14.758], [-2.102, -12.997, 14.737], [-0.586, -5.769, 15.168], [-0.742, -0.963, 15.273], [-0.688, -10.578, 15.294], [-4.572, -5.075, 15.573], [-4.621, -0.36, 15.592], [-4.589, -9.921, 15.624], [-5.864, -6.407, 15.958], [-5.997, -1.608, 15.948], [-5.944, -11.192, 15.986], [-3.094, -6.234, 16.418], [-3.276, -1.695, 16.36], [-3.194, -11.174, 16.476], [-8.274, -7.884, 16.2], [-8.381, -3.124, 16.156], [-8.321, -12.72, 16.214], [-1.339, -7.09, 16.291], [-1.44, -2.397, 16.281], [-1.426, -12.0, 16.302], [-4.836, -4.164, 19.486], [-2.548, -14.883, 19.498], [-4.835, -11.293, 19.499], [-2.634, -7.773, 19.612], [-0.328, -4.193, 19.496], [-7.096, -14.913, 19.447], [-0.324, -11.289, 19.597], [-7.105, -7.734, 19.496], [-2.572, -3.001, 20.971], [-0.303, -13.78, 21.028], [-2.61, -10.22, 21.095], [-0.337, -6.619, 21.044], [-7.08, -2.997, 20.973], [-4.85, -13.775, 20.974], [-7.054, -10.163, 21.053], [-4.883, -6.582, 21.048], [-7.09, -5.543, 23.462], [-4.838, -1.953, 23.462], [-7.09, -12.725, 23.462], [-4.838, -9.134, 23.462], [-2.586, -5.543, 23.462], [-0.334, -1.953, 23.462], [-2.586, -12.725, 23.462], [-0.334, -9.134, 23.462], [-4.838, -4.346, 24.972], [-2.586, -15.118, 24.972], [-4.838, -11.528, 24.972], [-2.586, -7.937, 24.972], [-0.334, -4.346, 24.972], [-7.09, -15.118, 24.972], [-0.334, -11.528, 24.972], [-7.09, -7.937, 24.972], [-2.586, -3.15, 27.244], [-0.334, -13.922, 27.244], [-2.586, -10.331, 27.244], [-0.334, -6.74, 27.244], [-7.09, -3.15, 27.244], [-4.838, -13.922, 27.244], [-7.09, -10.331, 27.244], [-4.838, -6.74, 27.244], [-7.09, -5.543, 28.754], [-4.838, -1.953, 28.754], [-7.09, -12.725, 28.754], [-4.838, -9.134, 28.754], [-2.586, -5.543, 28.754], [-0.334, -1.953, 28.754], [-2.586, -12.725, 28.754], [-0.334, -9.134, 28.754]]}, "structure_relaxed_by_DFT": {"cell_angstrom": [[-9.008, 0.0, 0.0], [0.0, -14.363, 0.0], [0.0, 0.0, 34.254]], "elements": ["Te", "Te", "Te", "O", "O", "O", "O", "O", "O", "O", "O", "O", "Te", "Te", "Te", "O", "O", "O", "O", "O", "O", "Te", "Te", "Te", "O", "O", "O", "O", "O", "O", "O", "O", "O", "Te", "Te", "Te", "Te", "Te", "Te", "O", "O", "O", "O", "O", "O", "O", "O", "O", "Te", "Te", "Te", "O", "O", "O", "O", "O", "O", "Te", "Te", "Te", "O", "O", "O", "O", "O", "O", "O", "O", "O", "Te", "Te", "Te", "Te", "Te", "Te", "O", "O", "O", "O", "O", "O", "O", "O", "O", "Te", "Te", "Te", "O", "O", "O", "O", "O", "O", "Te", "Te", "Te", "O", "O", "O", "O", "O", "O", "O", "O", "O", "Te", "Te", "Te", "Sb", "Sb", "Sb", "Sb", "Sb", "Sb", "Sb", "Sb", "Sb", "Sb", "Sb", "Sb", "Sb", "Sb", "Sb", "Sb", "Sb", "Sb", "Sb", "Sb", "Sb", "Sb", "Sb", "Sb", "Sb", "Sb", "Sb", "Sb", "Sb", "Sb", "Sb", "Sb", "Sb", "Sb", "Sb", "Sb", "Sb", "Sb", "Sb", "Sb", "Sb", "Sb", "Sb", "Sb", "Sb", "Sb", "Sb", "Sb"], "positions_angstrom": [[-6.805, -9.536, 5.586], [-6.805, -4.748, 5.586], [-6.805, -14.324, 5.586], [-8.862, -5.512, 5.708], [-8.862, -0.725, 5.708], [-8.862, -10.3, 5.708], [-5.053, -8.702, 5.5], [-5.053, -3.915, 5.5], [-5.053, -13.49, 5.5], [-2.329, -8.874, 5.995], [-2.329, -4.086, 5.995], [-2.329, -13.661, 5.995], [-3.59, -7.512, 6.303], [-3.59, -2.725, 6.303], [-3.59, -12.3, 6.303], [-7.541, -8.177, 6.652], [-7.541, -3.389, 6.652], [-7.541, -12.964, 6.652], [-6.134, -5.863, 7.036], [-6.134, -1.076, 7.036], [-6.134, -10.651, 7.036], [-0.887, -4.992, 7.188], [-0.887, -0.204, 7.188], [-0.887, -9.779, 7.188], [-2.133, -6.391, 7.422], [-2.133, -1.604, 7.422], [-2.133, -11.179, 7.422], [-8.699, -6.436, 8.345], [-8.699, -1.649, 8.345], [-8.699, -11.224, 8.345], [-4.24, -7.904, 8.042], [-4.24, -3.116, 8.042], [-4.24, -12.692, 8.042], [-6.954, -7.071, 8.329], [-6.954, -2.284, 8.329], [-6.954, -11.859, 8.329], [-3.885, -9.474, 9.475], [-3.885, -4.686, 9.475], [-3.885, -14.261, 9.475], [-6.538, -5.468, 9.624], [-6.538, -0.68, 9.624], [-6.538, -10.256, 9.624], [-2.103, -8.919, 9.65], [-2.103, -4.131, 9.65], [-2.103, -13.707, 9.65], [-8.51, -8.469, 10.205], [-8.51, -3.682, 10.205], [-8.51, -13.257, 10.205], [-0.969, -7.296, 10.493], [-0.969, -2.509, 10.493], [-0.969, -12.084, 10.493], [-4.771, -8.334, 10.691], [-4.771, -3.546, 10.691], [-4.771, -13.122, 10.691], [-3.416, -5.927, 11.144], [-3.434, -1.131, 11.155], [-3.427, -10.699, 11.168], [-7.194, -4.916, 11.335], [-7.201, -0.137, 11.336], [-7.202, -9.709, 11.336], [-8.678, -6.072, 11.61], [-8.688, -1.285, 11.608], [-8.687, -10.86, 11.616], [-6.093, -6.546, 12.15], [-6.113, -1.763, 12.148], [-6.095, -11.314, 12.173], [-1.62, -7.875, 12.192], [-1.66, -3.071, 12.173], [-1.649, -12.654, 12.173], [-4.301, -7.082, 12.338], [-4.316, -2.297, 12.339], [-4.307, -11.872, 12.346], [-1.226, -9.467, 13.525], [-1.231, -4.694, 13.424], [-1.268, -14.255, 13.454], [-3.997, -5.51, 13.75], [-4.03, -0.731, 13.759], [-3.953, -10.34, 13.827], [-8.478, -8.864, 13.546], [-8.5, -4.031, 13.43], [-8.522, -13.642, 13.518], [-6.0, -8.748, 14.414], [-6.08, -3.936, 14.399], [-6.042, -13.527, 14.41], [-7.278, -7.374, 14.654], [-7.373, -2.572, 14.622], [-7.338, -12.173, 14.68], [-2.048, -8.262, 14.82], [-2.068, -3.517, 14.727], [-2.136, -13.046, 14.695], [-0.604, -5.808, 15.062], [-0.785, -0.98, 15.189], [-0.701, -10.631, 15.207], [-4.605, -5.054, 15.488], [-4.654, -0.352, 15.508], [-4.61, -9.903, 15.546], [-5.86, -6.414, 15.853], [-6.009, -1.617, 15.855], [-5.923, -11.213, 15.876], [-3.1, -6.219, 16.292], [-3.326, -1.736, 16.215], [-3.186, -11.158, 16.38], [-8.273, -7.885, 16.151], [-8.397, -3.114, 16.095], [-8.309, -12.734, 16.17], [-1.37, -7.076, 16.219], [-1.493, -2.388, 16.203], [-1.462, -12.016, 16.233], [-4.859, -4.164, 19.222], [-2.564, -14.879, 19.287], [-4.873, -11.331, 19.307], [-2.682, -7.822, 19.409], [-0.35, -4.253, 19.242], [-7.13, -14.919, 19.163], [-0.331, -11.244, 19.398], [-7.086, -7.768, 19.257], [-2.588, -3.032, 20.715], [-0.301, -13.778, 20.772], [-2.649, -10.256, 20.902], [-0.348, -6.669, 20.8], [-7.115, -3.013, 20.693], [-4.902, -13.819, 20.756], [-7.055, -10.161, 20.864], [-4.91, -6.575, 20.816], [-7.108, -5.556, 23.149], [-4.857, -1.965, 23.149], [-7.108, -12.737, 23.149], [-4.857, -9.146, 23.149], [-2.605, -5.556, 23.149], [-0.353, -1.965, 23.149], [-2.605, -12.737, 23.149], [-0.353, -9.146, 23.149], [-4.857, -4.359, 24.659], [-2.605, -15.131, 24.659], [-4.857, -11.54, 24.659], [-2.605, -7.95, 24.659], [-0.353, -4.359, 24.659], [-7.108, -15.131, 24.659], [-0.353, -11.54, 24.659], [-7.108, -7.95, 24.659], [-2.605, -3.162, 26.93], [-0.353, -13.934, 26.93], [-2.605, -10.343, 26.93], [-0.353, -6.753, 26.93], [-7.108, -3.162, 26.93], [-4.857, -13.934, 26.93], [-7.108, -10.343, 26.93], [-4.857, -6.753, 26.93], [-7.108, -5.556, 28.441], [-4.857, -1.965, 28.441], [-7.108, -12.737, 28.441], [-4.857, -9.146, 28.441], [-2.605, -5.556, 28.441], [-0.353, -1.965, 28.441], [-2.605, -12.737, 28.441], [-0.353, -9.146, 28.441]]}, "notes_on_the_results": {"warnings": ["By PET-MAD's energies of known phases, these two would react, by 0.36 eV an atom. This is their contact before any new phase has grown."]}, "run_times": ["search of a film's placings with PET-MAD (156 atoms): 163 s on 16 vCPUs (AMD EPYC).", "r²SCAN+rVV10 relaxation of a slab, 5 runs (48 to 156 atoms): 55 to 773 s each on 16 vCPUs (Intel Xeon).", "r²SCAN+rVV10 relaxation of a joined cell (156 atoms): 570 s on 32 vCPUs (Intel Xeon).", "r²SCAN+rVV10 relaxation of a bare slab, 2 runs (108 atoms): 89 to 186 s each on 16 vCPUs (AMD EPYC).", "r²SCAN+rVV10 relaxation of a bare film in the DFT code, 2 runs (48 atoms): 55 to 164 s each on 16 vCPUs (AMD EPYC, Intel Xeon).", "r²SCAN+rVV10 single point of a crystal (12 atoms): 7 s on 16 vCPUs (AMD EPYC).", "HSE06 single point of a crystal (12 atoms): 16 s on 16 vCPUs (AMD EPYC).", "r²SCAN+rVV10 single point of a joined cell (156 atoms): 120 s on 32 vCPUs (AMD EPYC)."]}